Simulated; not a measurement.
{"formula": "TcP3", "space_group": "Pnma", "property": "Seebeck coefficient against doping and temperature", "of": {"carriers": "electrons"}, "method": {"name": "Boltzmann equation at a constant relaxation time, on r²SCAN's bands with spin–orbit coupling", "program": "The DFT code and BoltzTraP2 26.3.1", "known_error": "In our tests on 18 doped crystals with gaps under 1 eV in r²SCAN, it missed 76 measured coefficients by 24 μV/K in the median, and nine in ten by under 100. Our checks add no k-points between the lines that a note describes, so a value can occasionally be off by several times what they show, above all where many bands cross near an edge, as in a supercell."}, "notes": ["Each mass is that of one parabolic band with as many electrons and the same conductivity or Seebeck coefficient. Those are of the electrons alone, and count the undoped crystal's own among them.", "The values without an axis are for grains of all orientations side by side.", "While one sign of carrier conducts, the coefficient depends on how the relaxation time changes with energy, and not on its length. The second set of values has scattering in proportion to the density of states, which in doped crystals missed measurements by more, nearly always falling short, and sometimes had the wrong sign.", "Doping only moves the Fermi level in the static crystal's bands, which is crude at 10²¹ per cm³. Phonon drag and polarons are left out, and whether the crystal can be so doped or so heated isn't calculated."], "caution": "Some of these results are doubtful; see the notes after them.", "values": {"net_doping_per_cm3": [1e+18, 1e+19, 1e+20, 1e+21], "seebeck_coefficient_microvolt_per_K": {"300 K": [-639, -442, -251, -105], "600 K": [-156, -488, -353, -174], "900 K": [-62, -137, -356, -212]}, "seebeck_coefficient_with_scattering_by_density_of_states_microvolt_per_K": {"300 K": [-560, -364, -178, -65], "600 K": [190, -307, -289, -133], "900 K": [132, 82, -249, -181]}, "seebeck_coefficient_by_axis_microvolt_per_K": {"a": {"300 K": [-616, -419, -228, -78], "600 K": [-65, -436, -315, -134], "900 K": [12, -56, -300, -164]}, "b": {"300 K": [-683, -485, -292, -134], "600 K": [-311, -546, -391, -202], "900 K": [-167, -239, -398, -235]}, "c": {"300 K": [-627, -430, -239, -91], "600 K": [-87, -460, -337, -161], "900 K": [5, -71, -335, -206]}}, "conductivity_over_relaxation_time_1e18_per_ohm_m_s": {"300 K": [0.025, 0.25, 2.4, 19], "600 K": [0.095, 0.22, 2.0, 18], "900 K": [0.83, 0.86, 2.0, 18]}, "conductivity_over_relaxation_time_by_axis_1e18_per_ohm_m_s": {"a": {"300 K": [0.029, 0.28, 2.6, 17], "600 K": [0.095, 0.2, 1.7, 14], "900 K": [0.71, 0.71, 1.5, 11]}, "b": {"300 K": [0.022, 0.22, 2.2, 24], "600 K": [0.098, 0.27, 2.5, 26], "900 K": [1.0, 1.1, 2.9, 27]}, "c": {"300 K": [0.026, 0.26, 2.4, 17], "600 K": [0.093, 0.2, 1.8, 15], "900 K": [0.8, 0.8, 1.7, 14]}}, "undoped_seebeck_coefficient_microvolt_per_K": {"300 K": -28, "600 K": -40, "900 K": -53}, "undoped_seebeck_coefficient_with_scattering_by_density_of_states_microvolt_per_K": {"300 K": 581, "600 K": 256, "900 K": 137}, "undoped_seebeck_coefficient_by_axis_microvolt_per_K": {"a": {"300 K": 81, "600 K": 45, "900 K": 20}, "b": {"300 K": -291, "600 K": -199, "900 K": -158}, "c": {"300 K": 15, "600 K": 29, "900 K": 14}}, "undoped_conductivity_over_relaxation_time_1e18_per_ohm_m_s": {"300 K": 0.00028, "600 K": 0.093, "900 K": 0.83}, "undoped_conductivity_over_relaxation_time_by_axis_1e18_per_ohm_m_s": {"a": {"300 K": 0.00036, "600 K": 0.096, "900 K": 0.71}, "b": {"300 K": 0.0002, "600 K": 0.091, "900 K": 0.99}, "c": {"300 K": 0.0003, "600 K": 0.093, "900 K": 0.8}}, "undoped_carriers_of_each_sign_per_cm3": {"300 K": 5400000000000000.0, "600 K": 2.3e+18, "900 K": 2.3e+19}, "fermi_level_above_the_conduction_band_bottom_eV": {"300 K": [-0.12, -0.06, 0.0, 0.09], "600 K": [-0.26, -0.2, -0.08, 0.07], "900 K": [-0.28, -0.27, -0.17, 0.03]}, "conductivity_mass_in_electron_masses": {"300 K": [1.1, 1.1, 1.2, 1.5], "600 K": [1.4, 1.4, 1.4, 1.5], "900 K": [1.5, 1.5, 1.5, 1.6]}, "seebeck_mass_in_electron_masses": {"300 K": [3.1, 3.1, 3.2, 3.8], "600 K": [3.6, 3.6, 3.6, 3.8], "900 K": [3.6, 3.6, 3.6, 3.6]}, "highest_power_factor_over_relaxation_time_1e10_W_per_m_K2_s": {"300 K": 21, "600 K": 55, "900 K": 79}, "doping_at_that_power_factor_per_cm3": {"300 K": 1e+21, "600 K": 1e+21, "900 K": 1e+21}, "seebeck_coefficient_at_that_power_factor_microvolt_per_K": {"300 K": -105, "600 K": -174, "900 K": -212}, "gap_of_these_bands_eV": 0.48}, "structure": {"cell": {"a": 15.386, "b": 3.118, "c": 5.14}, "sites": [["Tc", "4c", 0.1504, 0.25, 0.1501], ["P", "4c", 0.0127, 0.25, 0.3531], ["P", "4c", 0.2934, 0.25, 0.9788], ["P", "4c", 0.3817, 0.25, 0.322]], "relaxed_in": "r²SCAN", "starting_structure": "a calculated one from the Materials Project"}, "ground_state": {"method": "r²SCAN", "program": "dft", "energy_above_hull_meV_per_atom": 0, "magnetic_order": "none"}, "notes_on_the_results": {"notes": ["The undoped crystal's own electrons and holes change the coefficient by 10 μV/K or more up to 10¹⁹ per cm³ at 600 K and up to 10²⁰ at 900 K, and the second set's often at heavier doping and lower temperature too. Those values hang on the gap, and on giving electrons and holes the same relaxation time. r²SCAN usually makes a gap too narrow. HSE06 gives these bands a gap of 0.90 eV.", "The bands have a gap of 0.48 eV, against a gap of 0.51 eV without spin–orbit coupling.", "The sums count the calculated bands' states within 1.2 eV of the band edges, with BoltzTraP2's limit on the Fermi function's argument (fd._FD_XMAX) set to 60. For the second set, our script finds the mean squared velocity at each energy in bins of 0.005 meV, on up to eight randomly shifted k-meshes.", "BoltzTraP2 interpolated the bands from 879 k-points that symmetry leaves distinct, and misses further points near the edges by about 1 meV. The crystal's lattice planes lie up to 15.4 Å apart, so each k-point near a band edge was put on a line of 16 across the zone, at right angles to those planes. As a check, the sums were repeated with lines of half as many, and with a Fourier series that is smoother from one line to the next, each time with other random shifts. That changes the given tables of Seebeck coefficients and conductivities by 3% or less, with a coefficient's size taken as at least 86 μV/K and at most 500.", "The undoped values hang on the gap, and the coefficient above all on the assumption that electrons and holes have the same relaxation time. At 300, 600 and 900 K the two sets disagree even in its sign, so the bands alone don't settle it. At 300 K they hold only for a perfect crystal, since a real one's defects can outnumber so few carriers.", "The highest power factor is sought among the dopings of 10¹⁷ to 10²¹ per cm³ that give the coefficient the carriers' own sign, and leave the Fermi level within 0.5 eV of the gap. At 300, 600 and 900 K it is still rising at one of those limits.", "The remaining notes are on the crystal's structure and ground state.", "Learned potentials relaxed some other structures of this formula and put them higher, and DFT didn't calculate them, so one may still be lower.", "At its size, the gap in r²SCAN is typically 20 to 40% too narrow, by our tests, and can be under half the real one."]}, "run_times": {"this_property": ["r²SCAN+SOC single point with band energies, 3 runs (16 atoms, 80 k-points): from 28 s (bands at 41 k-points) to 68 s (bands at 123 k-points) on 16 vCPUs (Intel Xeon), summing to 2.5 min.", "r²SCAN+SOC single point with band energies, 3 runs (16 atoms, 80 k-points, bands at 208 k-points): 1.9 to 2.2 min each on 16 vCPUs (Intel Xeon), summing to 6.1 min.", "BoltzTraP2, band interpolation and Boltzmann transport, 3 runs (16 atoms, 13 bands): from 26 s (466 irreducible k-points) to 62 s (879 irreducible k-points) on 4 vCPUs (AMD EPYC), summing to 2.3 min.", "Together these used 2.5 vCPU-hours."]}}